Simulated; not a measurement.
{"formula": "Ca2FeRhSn4", "space_group": "Amm2", "property": "Mössbauer parameters", "of": {"nucleus": "119Sn"}, "method": {"name": "r²SCAN", "program": "dft", "known_error": "In our tests its isomer shifts missed 27 measured ones by 0.12 mm/s on average, and its splittings were typically a quarter off, and too large for tin(II)."}, "notes": ["The parameters are for atoms at rest. Velocities are for the γ ray of 23.87 keV. The splitting has the sign of eQVzz, for the excited level's tabulated quadrupole moment Q of −132 mb (Stone, IAEA, INDC(NDS)-0833, 2021). A site's number counts its element's sites in the structure's order.", "The hyperfine field rests on the calculated magnetic order, leaves out its orbital and dipolar parts, and isn't given as a value. At Sb in Pd₂MnSb it was 15% too large (Phys. Rev. C 13, OSTI 7362589).", "The isomer shift is against CaSnO₃ or SnO₂, from the density at the nucleus by a straight line that is fitted to the measured shifts of 27 sites. How well it ranks similar crystals hasn't been tested.", "Spin–orbit coupling is left out, which can move the gradients at and beside Sn. In our tests it moved some heavy elements' by next to nothing, and Bi's in Bi₂Se₃ by over half.", "The gradients are those of the magnetic state, whose order, uneven filling of the orbitals or slight distortion can give a site a gradient or an asymmetry that the structure's symmetry forbids.", "The remaining notes are on the crystal's structure and ground state.", "r²SCAN puts the magnetic metals Cr, Fe and Co too low in energy beside many of their compounds, so one that has been made can seem unstable, most of all where that element is among its competing phases.", "A non-collinear magnetic order, of which none was calculated, may be lower.", "r²SCAN can give a metal moments that are too large, or that the real one lacks, and can choose the wrong order."], "values": {"sites": {"Sn1": {"isomer_shift_mm_per_s": 1.95, "quadrupole_splitting_mm_per_s": -1.1, "Vzz_1e21_V_per_m2": 12.9, "asymmetry": 0.43, "Vzz_axis": "along c", "contact_hyperfine_field_T": null}, "Sn2": {"isomer_shift_mm_per_s": 1.94, "quadrupole_splitting_mm_per_s": -1.28, "Vzz_1e21_V_per_m2": 15.4, "asymmetry": 0.21, "Vzz_axis": "along c", "contact_hyperfine_field_T": null}}, "mean_isomer_shift_mm_per_s": 1.95}, "structure": {"cell": {"a": 7.537, "b": 4.279, "c": 11.153}, "sites": [["Ca", "2a", 0, 0, 0], ["Ca", "2b", 0.5, 0, 0.1329], ["Fe", "2a", 0, 0, 0.2778], ["Rh", "2b", 0.5, 0, 0.8571], ["Sn", "4c", 0.205, 0, 0.7136], ["Sn", "4c", 0.2975, 0, 0.4244]], "relaxed_in": "r²SCAN", "starting_structure": "a calculated one from the Open Quantum Materials Database"}, "ground_state": {"method": "r²SCAN", "program": "dft", "energy_above_hull_meV_per_atom": 101, "magnetic_order": "ferromagnetic"}, "notes_on_the_results": {"notes": ["At Sn1 the calculation gives a contact hyperfine field of +10.5 T, counted as positive along the crystal's net spin moment.", "At Sn2 the calculation gives a contact hyperfine field of +13.5 T, counted as positive along the crystal's net spin moment.", "By Löwdin's projections, Sn1's valence shell holds 1.45 s and 2.93 p electrons, of which the p orbital along the axis of Vzz holds 0.88 electrons, and the two across it 1.03 each on average; Sn2's valence shell holds 1.43 s and 2.85 p electrons, of which the p orbital along the axis of Vzz holds 0.85 electrons, and the two across it 1.00 each on average. These counts move charge from anions to cations, so they compare only between sites with like neighbours, and to about 0.03 electron. In our tests an imbalance of under 0.2 electron followed the gradient poorly. In a few test crystals an s electron was worth about +3.6 mm/s of shift, and a p electron −0.4."]}, "run_times": {"this_property": ["r²SCAN single point with electric field gradients, with its SCF unconverged (8 atoms, 2,240 k-points, spin-polarised): 11 min on 16 vCPUs (Intel Xeon).", "r²SCAN single point with electric field gradients, 2 runs (8 atoms, spin-polarised): 1.7 min (2,240 k-points) and 5.3 min (1,080 k-points) on 16 vCPUs (AMD EPYC).", "r²SCAN single point (8 atoms, 768 k-points, spin-polarised): 9.3 min on 16 vCPUs (Intel Xeon).", "Together these used 7.4 vCPU-hours."]}}